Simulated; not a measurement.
{"material": "amorphous Si₉₅N₅ at 2.297 g/cm³", "nominal_atomic_percent": {"N": 5.0, "Si": 95.0}, "how_its_cells_were_made": "Learned potentials (NEPs) cooled 6 melts of about 99 atoms (starting temperature 1900 to 2200 K) at 3.3 to 240 K/ps, at the stated density. Of several coolings of each, the amorphous one of lowest energy was annealed by the learned potential PET-MAD. The amorphous ones were 4 from NEP89 and 2 from the NEP fitted to PBEsol. VASP, in r²SCAN+rVV10 without spin, then relaxed each glass's atoms at 0 K. Springs hindered gas molecules from forming while it was hot. The density is an input. So fast a quench leaves far more dangling bonds than a real film has, and the composition may really crystallise or unmix.", "cell": "Number 3 of 6. One cell's values scatter about the glass's.", "atoms_in_the_cell": {"N": 4, "Si": 93}, "structure": {"method": "A learned potential's quench, last relaxed in r²SCAN+rVV10 by our DFT code.", "cubic_cell_side_angstrom": 12.448, "positions_angstrom": {"N": [[10.38, 5.59, 7.06], [7.59, 0.38, 11.54], [0.66, 2.6, 5.4], [9.96, 7.19, 11.17]], "Si": [[10.88, 7.81, 9.79], [7.1, 1.82, 10.65], [10.19, 1.34, 4.08], [8.08, 6.33, 4.86], [11.56, 1.78, 0.2], [12.22, 3.77, 11.46], [6.04, 8.89, 4.26], [6.42, 5.02, 6.14], [8.61, 2.9, 9.21], [8.73, 4.28, 4.11], [5.23, 11.02, 3.57], [2.41, 8.72, 7.72], [3.08, 11.18, 10.87], [4.49, 6.46, 10.16], [3.64, 2.81, 6.52], [1.14, 7.95, 0.17], [9.89, 10.37, 5.03], [9.0, 11.99, 11.1], [6.79, 4.24, 8.37], [0.64, 0.2, 1.13], [11.38, 5.71, 8.51], [4.41, 9.94, 7.33], [9.3, 8.31, 12.37], [10.12, 4.13, 6.12], [5.89, 8.34, 6.56], [6.67, 3.2, 0.2], [6.89, 6.21, 9.59], [1.27, 11.69, 7.56], [6.94, 11.74, 2.12], [10.75, 0.43, 7.22], [1.1, 2.89, 9.64], [10.36, 4.26, 10.03], [7.76, 7.11, 1.24], [3.65, 6.26, 4.27], [9.08, 11.06, 7.19], [2.96, 0.56, 6.28], [8.19, 1.24, 5.41], [6.99, 12.25, 6.84], [3.37, 2.66, 10.42], [0.86, 9.6, 6.08], [9.51, 7.0, 6.55], [8.28, 4.94, 0.53], [1.61, 10.19, 9.37], [7.45, 1.61, 1.85], [1.39, 9.97, 3.67], [11.15, 8.45, 5.59], [8.37, 9.84, 10.9], [4.81, 2.86, 8.53], [8.9, 5.81, 10.93], [3.42, 9.97, 2.46], [4.95, 4.68, 0.9], [1.46, 5.72, 4.29], [9.74, 4.06, 2.02], [0.6, 12.15, 3.45], [1.7, 1.48, 4.49], [11.38, 12.12, 5.06], [4.73, 8.25, 11.66], [4.43, 7.89, 2.89], [2.58, 2.63, 2.64], [4.89, 11.12, 9.31], [11.88, 10.99, 12.26], [4.58, 6.4, 6.42], [7.72, 7.77, 7.97], [12.42, 0.83, 8.84], [3.93, 0.73, 11.85], [1.28, 4.57, 2.19], [9.23, 9.32, 8.81], [9.31, 2.24, 7.13], [5.29, 3.37, 4.93], [5.9, 0.8, 8.78], [6.09, 10.01, 10.94], [7.13, 2.58, 3.95], [8.88, 10.26, 2.88], [9.79, 1.76, 1.8], [11.6, 3.14, 4.73], [1.59, 3.98, 6.0], [3.02, 9.5, 0.14], [1.34, 5.48, 12.44], [11.16, 0.3, 10.84], [11.94, 6.97, 3.87], [0.04, 8.56, 2.24], [10.6, 9.69, 1.34], [3.45, 4.76, 11.55], [5.47, 6.98, 1.0], [7.97, 8.1, 3.3], [4.21, 4.26, 3.11], [3.04, 6.46, 8.21], [1.16, 4.86, 8.17], [6.17, 11.95, 12.28], [0.09, 9.16, 10.84], [2.94, 0.61, 1.5], [11.61, 4.79, 3.0], [4.84, 11.67, 5.8]]}}, "density": {"method": "It's an input.", "g_per_cm3": 2.3}, "pressure": {"method": "The static pressure at that density, in r²SCAN+rVV10 by our DFT code.", "known_error": "It was within 1.5 GPa of VASP's in 19 films. It depends on the quench, and isn't a prediction of a deposited film's stress.", "gpa": -0.4}, "thermal_conductivity": {"method": "Calculated by the harmonic theory of Allen and Feldman, in r²SCAN+rVV10 without spin, by our plane-wave PAW DFT code. That relaxed the cell's atoms again at its volume, to 0.003 eV/Å, and found its force constants by perturbation theory, at 500 eV and the k-point (¼, ¼, ¼). They were interpolated to 4×4×4 wavevectors, with the long-ranged forces of the Born charges. A mode's diffusivity sums its couplings to the others by the heat flux, and we gave that sum's delta function a Gaussian's standard deviation of 1.1 meV, which is four spacings of the lower half of the modes. The modes have Bose–Einstein statistics, and the structure is frozen at every temperature. Anharmonicity, the long free paths of sound waves, any electrons' heat and a film's interfaces are left out.", "known_error": "It failed its check, and can read far too low. For 17 films of silicon nitride, silicon and carbon at room temperature, it gave a median 0.7 of the measured value, and 0.4 to 1.0 for eight in ten. It told them apart no better than one constant does. Hydrogenated silicon came out at a third of the measured value, and a bulk diamond-like carbon at under a tenth. Three carbon films read 0.8 to 1.5 at room temperature, and 0.4 to 0.9 at 100 K.", "cautions": ["Some of these results are doubtful; see the notes after them."], "at_300_k_w_per_m_k": 0.774, "along_x_y_and_z_at_300_k_w_per_m_k": [0.739, 0.754, 0.828], "by_temperature_w_per_m_k": {"100 K": 0.464, "150 K": 0.612, "200 K": 0.695, "250 K": 0.744, "300 K": 0.774, "400 K": 0.806, "500 K": 0.823, "600 K": 0.832}, "notes_on_the_results": {"cautions": ["In this cell, halving or doubling the Gaussian changes the value at 300 K by 14%.", "In this cell, halving or doubling the Gaussian changes the value at 100 K by 20%."]}}, "dielectric_response": {"method": "Perturbation theory in r²SCAN+rVV10 by our DFT code, on a shifted 2×2×2 mesh, with the ions' part from the harmonic modes at Γ. One soft mode can dominate that part in a cell.", "known_error": "These weren't checked against measurements, and defect levels in a quenched cell's gap can inflate them. In 16 cells the electronic constant was a median 7% above that of a method in VASP, and the static one 11%.", "electronic_dielectric_constant": 17.6, "static_dielectric_constant": 18.5, "mean_born_charges_e": {"N": -3.85, "Si": 0.17}}, "run_times": ["r²SCAN+rVV10 relaxation, perturbation theory with a field and Allen–Feldman sums in our DFT code (97 atoms): 1,502 s on 16 vCPUs (AMD EPYC)."]}